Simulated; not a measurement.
{"formula": "Fr2RbPuCl6", "space_group": "Fm-3m", "property": "magnetic ground state among collinear orders", "method": {"name": "r²SCAN+U (U = 1 eV on Pu)", "program": "dft", "known_error": "Our tests don't give its error for the magnetic order of a compound of Np or Pu, and it can choose the wrong order, or give one to a crystal that really has none."}, "notes": ["The moments are spins alone, and a site's is that within a sphere whose radius is about 0.4 of its atom's shortest bond.", "The values with spin–orbit coupling rest on a further run, with no atom moved and the spins started along c. All the others leave it out. A small change in an actinide's spin doesn't show that the coupling matters little.", "Nearly all the compounds of Fr from which the hull is built are copies of like elements' compounds, so a missing competing phase is likelier than usual.", "The moments on plutonium are the spins alone, without the orbital moment, which opposes the spin and is usually as large or larger. The real moments on plutonium, and their order, may be quite different, or they may vanish. With five 5f electrons plutonium's real moment is about 1 μB at most, and with six it is zero, so a larger spin here doesn't mean a larger real moment.", "With spin–orbit coupling a gap in r²SCAN+U is usually too narrow, so it needn't be nearer the real one than the gap without."], "caution": "Some of these results are doubtful; see the notes after them.", "structure": {"cell": {"a": 11.627}, "sites": [["Fr", "8c", 0.25, 0.25, 0.25], ["Rb", "4a", 0, 0, 0], ["Pu", "4b", 0.5, 0.5, 0.5], ["Cl", "24e", 0.2667, 0, 0]], "relaxed_in": "r²SCAN+U (U = 1 eV on Pu)", "starting_structure": "a guess, made by putting other elements into another crystal's structure, with its cell estimated from like compounds, by learned potentials and a fit to DFT's volumes"}, "values": {"magnetic_order": "ferromagnetic", "kind_of_order_is_decided_in_this_method": false, "net_moment_μB_per_formula_unit": 5.0, "magnetisation_T": 0.15, "site_moments_μB": {"Pu": 4.7}, "with_spin_orbit": {"sizes_of_spin_moments_μB": {"Pu": 4.53}, "net_spin_moment_μB_per_formula_unit": 4.85}, "without_it_on_the_same_k_points": {"sizes_of_spin_moments_μB": {"Pu": 4.7}, "net_spin_moment_μB_per_formula_unit": 5.0}, "list_of_orders": [{"order": "parallel spins", "energy_meV_per_magnetic_atom": 0}, {"order": "spins opposed in half of the Pu–Pu pairs at 8.21 Å and half at 8.23 Å", "energy_meV_per_magnetic_atom": 0.0}, {"order": "spins opposed in all of the Pu–Pu pairs at 8.21 Å and half at 8.23 Å", "energy_meV_per_magnetic_atom": 0.1}, {"order": "spins opposed in none of the Pu–Pu pairs at 8.21 Å and all at 8.23 Å", "energy_meV_per_magnetic_atom": 0.2}]}, "ground_state": {"method": "r²SCAN+U", "program": "dft", "energy_above_hull_meV_per_atom": 10}, "notes_on_the_results": {"notes": ["By their coarse meshes of k-points, the list's energies can be several meV off.", "The magnetic order is undecided, since the lowest states are too close to rank with confidence. One of them has opposed spins and no net moment, and the values are for another. The spins lie 8.2 Å or more apart and hardly couple, so they would be paramagnetic at all but the lowest temperatures.", "This is the lowest state found from four collinear starts. The list's distances and energies, per Pu, are from rougher runs with fewer k-points, on the structure relaxed from parallel spins. With the full k-points, and relaxed only where that promised a gain, the best other state lies within 0.1 meV per Pu of it.", "An order of the f orbitals strains the crystal by up to 0.3%, which is averaged out in the structure that is given. Before that averaging, Pu has 6 Cl (4 at 2.71 and 2 at 2.73 Å).", "The electrons with a U may settle in several states, and this is the lowest that a search found in this cell. The orbitals with a U have less symmetry than the starting structure, and the atoms were free to follow. A run that starts from free atoms' orbitals, with high parallel spins, ends instead in a metal. Before DFT's relaxation, which may have begun from a structure that a learned potential had relaxed, that lies 89 meV per atom above the lowest state that a search of the orbitals finds."]}}